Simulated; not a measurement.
{"formula": "Ga2MoO4(SeO3)2", "space_group": "Pnma", "property": "lattice thermal conductivity", "of": {"temperature_K": 300}, "method": {"name": "the phonons' Boltzmann equation with three-phonon, four-phonon and isotope scattering, and wave-like tunnelling between branches, on forces from r²SCAN", "program": "The DFT code, phono3py 4.13 and FourPhonon 1.3, with our own scripts for the force constants", "known_error": "Our test against measurement left out runs that failed such a check."}, "notes": ["An element's sites are numbered in the order in which the structure lists them.", "Wavevectors q are in the reciprocal axes of the conventional cell.", "The remaining notes are on the crystal's structure and ground state.", "In a wide-gap oxide of Ti, V, Nb, Ta, Mo or W, the gap in r²SCAN is typically 0 to 15% below the measured edge of absorption, by our tests."], "caution": "Some of these results are doubtful; see the notes after them.", "structure": {"cell": {"a": 8.802, "b": 6.034, "c": 15.056}, "sites": [["Ga", "8d", 0.0025, 0.0061, 0.1478], ["Mo", "4c", 0.333, 0.25, 0.1634], ["Se", "4c", 0.2723, 0.25, 0.4931], ["Se", "4c", 0.3109, 0.25, 0.8076], ["O", "4c", 0.1101, 0.25, 0.7991], ["O", "4c", 0.1314, 0.25, 0.1101], ["O", "4c", 0.4051, 0.25, 0.5813], ["O", "4c", 0.4094, 0.25, 0.28], ["O", "8d", 0.0838, 0.5268, 0.6147], ["O", "8d", 0.1619, 0.5285, 0.9364], ["O", "8d", 0.161, 0.5285, 0.2395]], "relaxed_in": "r²SCAN", "starting_structure": "a measured one from the Crystallography Open Database"}, "values": {"conductivity_W_per_m_K": null}, "ground_state": {"method": "r²SCAN", "program": "dft", "energy_above_hull_meV_per_atom": 0, "magnetic_order": "none"}, "notes_on_the_results": {"notes": ["The conductivity isn't settled, since the mesh of phonons is too coarse for it.", "The solution itself came to 2.93 W/(m K), as a mean over directions. That and the figures below may be far off, and count as no values. The force constants were fitted to the forces in 36 randomly displaced supercells, with Born charges found by perturbation theory with r²SCAN.", "By direction, the solution came to 2.64 W/(m K) along a, 4.09 along b and 2.06 along c.", "The heat capacity is 2.29 MJ/(m³ K). In displacements as large as classical thermal motion's, the cubic forces are 14% of the harmonic ones. The strongest bonds set that figure, which says little of a loosely held atom. Over all the modes, most of which carry little heat, the phonons' widths are on average 2.3% of their frequencies. Four-phonon collisions make 9% of the scattering of those that carry the heat.", "Half of the heat is carried by phonons below 39 cm⁻¹, and nine tenths below 115, in a spectrum that reaches 994. Half is carried by free paths of over 39 nm, in modes that hold 0.58% of the heat capacity. Half is carried by phonons that are faster than 2.5 km/s, and half by those that live longer than 17 ps. These medians follow whichever modes still carry the heat, so more scattering can raise them.", "By frequency, in steps of 25 cm⁻¹ from zero, the shares of the heat are 13, 54, 19, 3, 2, 2, 1, 1 and 1%, with 5% above 225. By branch, counted from the lowest at each wavevector, the first 6 carry 22, 26, 11, 14, 7 and 4%, and the other 174 together 15%.", "These are the 8 modes with the largest shares of the heat on this mesh of 75 wavevectors, each with its number of equivalent wavevectors, its frequency, speed and lifetime, and their joint share: branch 4 at q = (1/5, 0, 1/3), ×4, 39 cm⁻¹, 3.4 km/s, 26 ps, 4.5%; branch 3 at q = (1/5, 0, 0), ×2, 27 cm⁻¹, 3.2 km/s, 51 ps, 4.4%; branch 2 at q = (1/5, 1/5, 1/3), ×8, 40 cm⁻¹, 2.7 km/s, 17 ps, 4.0%; branch 2 at q = (1/5, 0, 0), ×2, 22 cm⁻¹, 2.9 km/s, 54 ps, 3.6%; branch 1 at q = (1/5, 1/5, 0), ×4, 35 cm⁻¹, 2.6 km/s, 26 ps, 3.5%; branch 2 at q = (0, 1/5, 0), ×2, 34 cm⁻¹, 2.9 km/s, 30 ps, 3.3%; branch 2 at q = (1/5, 0, 1/3), ×4, 32 cm⁻¹, 2.8 km/s, 26 ps, 3.1%; branch 1 at q = (1/5, 0, 1/3), ×4, 21 cm⁻¹, 1.9 km/s, 52 ps, 3.0%. The modes nearest Γ also stand for the longer waves that the mesh misses, so their shares, and those of the lowest frequencies, depend on the mesh.", "It would be 10% higher without four-phonon scattering, 2% higher with one isotope of each element, and the same by relaxation times. Tunnelling between modes gives 12% of it, or 0.36 W/(m K), which is left out of the shares of the heat above. Our own correction for the longest sound waves, which phono3py's mesh samples poorly, gives 18% of the conductivity. In grains of 100 nm, whose walls scatter every phonon, it is 2.05 W/(m K), or 70% as much. That includes 0.36 W/(m K) of tunnelling, which was calculated again with the walls' scattering added to the modes' widths. Of the heat in those grains, tunnelling aside, half is carried below 46 cm⁻¹ and nine tenths below 183, and the lowest three branches carry 51%. With tunnelling, the conductivity within such a grain is 1.73 W/(m K) along a, 3.05 along b and 1.39 along c. Tunnelling isn't calculated again for the mean values without four-phonon scattering and with one isotope of each element, but is held at 0.36 W/(m K).", "By the fitted force constants, the lowest optical mode at Γ is 27 cm⁻¹, moving the atoms mostly along a, with 29% of its kinetic energy on O, 26% on Se (18% on Se2), 25% on Ga and 20% on Mo; and the lowest mode of the waves that double the cell, at q = (0, 0, 1/2), is 20 cm⁻¹, moving the atoms mostly along a, with 29% of its kinetic energy on O, 27% on Se (16% on Se2 and 11% on Se1), 25% on Ga and 18% on Mo. Under 40 cm⁻¹ the fit can be off by tens of cm⁻¹, and can hide a weak instability. A mode can be low because its atoms are heavy, so these shares needn't show which atom is held most loosely.", "A separate calculation of its harmonic spectrum, by frozen waves, found no imaginary mode at its own wavevectors."]}, "run_times": {"this_property": ["Drawing of randomly displaced supercells: 6 s on 4 vCPUs (AMD EPYC).", "r²SCAN single point, 40 runs: from 15 s (180 atoms, 2 k-points) to 82 s (300 atoms, 2 k-points) on 16 vCPUs (AMD EPYC), summing to 27 min.", "r²SCAN DFPT permittivity and Born charges with their ground state (60 atoms, 12 k-points, further k-points of its own for the field's response): 43 s on 16 vCPUs (AMD EPYC).", "phono3py and FourPhonon, phonon Boltzmann transport with three-phonon scattering and randomly sampled four-phonon processes, after a fit of force constants to given forces (60 atoms, 75 three-phonon q-points): 15 min on 16 vCPUs (AMD EPYC).", "Together these used 11 vCPU-hours."]}}